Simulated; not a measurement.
{"formula": "Sr4Se3S", "space_group": "P4/mmm", "property": "point defect", "of": {"defect": "Br on Se's site", "site": ["Se", "1c", 0.5, 0.5, 0]}, "method": {"name": "r²SCAN+rVV10 supercell at one k-point, searched from several starting structures in PBEsol, corrected for its size, and set against HSE06's band edges", "program": "VASP 6.6.1, with our DFT code for the band edges and the permittivity, and pydefect 0.10.1 for the correction"}, "notes": ["Charges from +1 to −1 were calculated, in a supercell of 48 atoms whose images lie 9.8 Å apart. There, at one mean-value k-point, away from Γ, VASP relaxed eleven defect structures with PBEsol, and then, with r²SCAN+rVV10, the best at each charge that the defect held. A relaxation stops, often at its first step in the second functional, once it is predicted to gain under 4 meV more in the first or 8 meV in the second, and that gain is counted. One that runs out of steps may have up to 50 meV left. The size correction (after Kumagai and Oba) uses a static permittivity of 10.3 to 10.5 by axis. Of two sites it is on the one that is lowest at a charge of +1, by 0.12 eV in PBEsol. Its other charges were started only there, and on another site its levels may differ.", "The remaining notes are on the crystal's structure and ground state.", "The gap in r²SCAN+rVV10 is typically 20 to 30% too narrow, by our tests."], "caution": "Some of these results are doubtful; see the notes after them.", "values": {"host_band_gap_eV": 3.1, "stable_charges": [1, 0], "transition_levels": [{"charges": "+1/0", "above_valence_band_eV": 3.05, "below_conduction_band_eV": 0.05, "kind": "shallow donor"}], "formation_energy_with_fermi_level_at_valence_band_top_eV": {"+1": -2.97, "0": 0.09}, "formation_energy_with_fermi_level_in_mid_gap_eV": -1.42, "growth_for_these_energies": {"favours_the_defect": "most", "chemical_potentials_from_elements_at_0_K_eV": {"Br": -3.64, "Se": -4.78}, "in_equilibrium_with": ["the phases into which the crystal would decompose, in its place", "elemental Sr", "solid SrSe from the Materials Project", "solid SrBr₂ from the Materials Project"]}}, "structure": {"cell": {"a": 4.377, "c": 12.371}, "sites": [["Sr", "1a", 0, 0, 0], ["Sr", "1b", 0, 0, 0.5], ["Sr", "2h", 0.5, 0.5, 0.2549], ["Se", "1c", 0.5, 0.5, 0], ["Se", "2g", 0, 0, 0.2516], ["S", "1d", 0.5, 0.5, 0.5]], "relaxed_in": "r²SCAN+rVV10", "starting_structure": "a calculated one from the Open Quantum Materials Database"}, "ground_state": {"method": "r²SCAN+rVV10", "program": "our DFT code", "energy_above_hull_meV_per_atom": 8, "magnetic_order": "none"}, "notes_on_the_results": {"notes": ["Aligned by the mean electrostatic potential, HSE06's valence-band top lies 0.33 eV below r²SCAN+rVV10's, and its conduction-band bottom 0.19 eV above r²SCAN+rVV10's, whose gap is 2.58 eV with the supercell's settings. Unless it is said below, a deep level stays put while those edges move, so its depth changes by that edge's shift.", "The level (+1/0) is shallow: no deeper state of its electron was found by a search that began in PBEsol, and a hydrogen-like model with a calculated band mass of 0.39 free-electron masses binds it by roughly 0.049 eV.", "At a charge of +1, it has 6 Sr at 3.20 to 3.30 Å, where Se had 6 Sr at 3.09 to 3.15 Å.", "These energies put the crystal 8 meV per atom above its competing phases of other formulas, which is within the functional's error, so it is taken as level with them, which narrows the chemical potentials' range or fixes them.", "At a charge of −1 the extra electrons spread widely from each of the search's usual starting structures that settled in PBEsol, whose conduction band lies too low. So four distorted starting structures were relaxed again at a k-point where that band lies 0.36 eV higher. None gave a settled structure with those electrons localised in the gap. A DX centre isn't ruled out.", "Br₂ is taken as no richer than at 1000 K and 1 bar, and all else is at 0 K. With the Fermi level less than 2.97 eV above the valence-band top its energy is below zero, so it would form until it had pushed the Fermi level back.", "Only the nearest neighbours are listed, so longer bonds may be left out. HSE06 often makes so wide a gap too narrow, by a few tenths of an eV or, in the widest, by over 2 eV, so levels may lie further from one edge or both than is given, and one just inside the true gap may be missed. The edges' error also passes into the formation energies of charged states, and of those with a shallow or localised carrier.", "Another form of this crystal is 4 meV per atom lower, so this one may be unstable to a distortion that this supercell can't hold."], "on_the_method": {"known_error": "Twenty donors' levels were 0.15 eV from measured ones on average, but the seven deeper than 0.1 eV were 0.4 off and the worst 1.4; formation energies were 0.5 eV off for Schottky and Frenkel pairs, nearly all in halides, and a like calculation of neutral oxygen vacancies was 0.8 eV off."}}, "run_times": {"this_property": ["Our DFT code, r²SCAN single point, 2 runs (8 atoms): 12 s (36 k-points) and 19 s (144 k-points) on 4 vCPUs (Intel Xeon).", "Our DFT code, r²SCAN single point with band energies, 3 runs (8 atoms): from 10 s (36 k-points, bands at 8 k-points) to 16 s (36 k-points, bands at 40 k-points) on 4 vCPUs (Intel Xeon), summing to 39 s.", "Our DFT code, HSE06 single point (8 atoms, 36 k-points): 24 s on 16 vCPUs (Intel Xeon).", "Our DFT code, r²SCAN DFPT Γ-point phonons, permittivity and Born charges with their ground state (8 atoms, 72 k-points, further k-points of its own for the field's response): 55 s on 16 vCPUs (Intel Xeon).", "pydefect, finite-size charge corrections, 10 runs: 2 s each on 4 vCPUs (Intel Xeon), summing to 20 s.", "Its runs, timed or not, include those on the perfect crystal, and any on an element, but not those behind its hull of competing phases."]}}